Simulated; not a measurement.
{"formula": "La2O(CN2)2", "space_group": "C2/c", "property": "dielectric response", "method": {"name": "r²SCAN perturbation theory, at 0 K", "program": "dft", "known_error": "In our tests against measurements, in r²SCAN, electronic permittivities of main-group and closed-shell compounds were typically 4% too high (65 crystals), and static ones under 20 were 4% off (85, mostly measured at room temperature)."}, "notes": ["The indices and the reflectance, at normal incidence, hold well below the gap and above the vibrations, and the polarisability is by Clausius and Mossotti's relation. A single permittivity is a mean over directions, and the single index and the reflectance follow from the mean electronic permittivity. The principal indices are listed lowest first, and the birefringence is their spread.", "Tensors have x along a and y in the plane of a and b, and a Born tensor is that of the atom at its site's listed position, with a row for each direction of the field. An element's sites are numbered in the structure's order.", "The listed frequencies are harmonic, at Γ and transverse, with each degenerate set given once. Stability away from Γ wasn't calculated.", "The remaining notes are on the crystal's structure and ground state.", "The gap in r²SCAN is typically 20 to 30% too narrow, by our tests."], "caution": "Some of these results are doubtful; see the notes after them.", "structure": {"cell": {"a": 13.54, "b": 6.262, "c": 6.108, "beta": 104.76}, "sites": [["La", "8f", 0.1006, 0.2146, 0.0754], ["C", "8f", 0.1526, 0.2736, 0.6116], ["O", "4e", 0, 0.9741, 0.25], ["N", "8f", 0.0922, 0.3823, 0.4705], ["N", "8f", 0.2084, 0.1582, 0.7523]], "relaxed_in": "r²SCAN", "starting_structure": "a measured one from the Crystallography Open Database"}, "values": {"static_permittivity": 14.0, "electronic_permittivity": 4.33, "ionic_permittivity": 9.72, "refractive_index": 2.08, "principal_refractive_indices": [1.946, 2.06, 2.225], "birefringence": 0.279, "reflectance_below_the_gap": 0.123, "electronic_polarisability_Å3_per_formula_unit": 15.7, "static_permittivity_tensor": [[12.4, 0, 1.2], [0, 13.5, 0], [1.2, 0, 16.2]], "electronic_permittivity_tensor": [[4.09, 0, 0.51], [0, 4.24, 0], [0.51, 0, 4.65]], "born_charges_e": [{"site": "La", "mean": 4.16, "tensor": [[3.97, 0.71, 0.08], [0.46, 4.15, -0.19], [0.06, 0.61, 4.36]]}, {"site": "C", "mean": 1.41, "tensor": [[0.93, -1.18, 1.44], [-1.13, 1.28, -1.73], [1.56, -1.95, 2.03]]}, {"site": "O", "mean": -2.62, "tensor": [[-2.32, 0, -0.04], [0, -2.38, 0], [-0.05, 0, -3.17]]}, {"site": "N1", "mean": -2.2, "tensor": [[-1.75, 0.57, -0.66], [0.56, -2.38, 0.45], [-0.87, 0.66, -2.46]]}, {"site": "N2", "mean": -2.07, "tensor": [[-2.0, 0.25, -0.84], [0.25, -1.85, 0.79], [-0.74, 0.72, -2.35]]}], "infrared_active_frequencies_cm-1": [105, 119, 150, 154, 180, 192, 199, 202, 221, 237, 270, 272, 288, 320, 426, 442, 660, 661, 682, 686, 1291, 1293, 2031, 2036], "permittivity_that_each_adds": [0.04, 0.02, 0.12, 1.37, 0.23, 1.81, 1.55, 0.3, 0.33, 1.64, 1.04, 0.77, 0.0, 0.08, 0.02, 0.1, 0.0, 0.04, 0.02, 0.03, 0.0, 0.0, 0.14, 0.06], "other_optical_frequencies_cm-1": [92, 106, 113, 117, 140, 168, 191, 191, 216, 222, 237, 251, 258, 264, 275, 315, 344, 364, 446, 671, 673, 682, 685, 1294, 1296, 2034, 2047], "highest_polar_longitudinal_frequency_cm-1": 2120}, "ground_state": {"method": "r²SCAN", "program": "dft", "energy_above_hull_meV_per_atom": 0, "magnetic_order": "none"}, "notes_on_the_results": {"notes": ["The k-mesh may be coarse for the vibrations. It wasn't refined further, since a small error in their forces would change the static permittivity by under 4%.", "Of the 9.72 that the ions add to the mean permittivity, 1.81 comes from the vibration at 192 cm⁻¹ (kinetic energy 57% N, 22% C and 20% La), 1.64 from that at 237 cm⁻¹ (59% N, 21% O and 12% La) and 1.55 from that at 199 cm⁻¹ (57% N, 20% C and 18% La). The lowest vibration that adds 0.1 or more is at 150 cm⁻¹ (65% La and 26% N), and adds 0.12. The polar vibrations' mean frequency, weighted by what each adds and taken over inverse squares, is 206 cm⁻¹.", "The lowest optical vibration's kinetic energy is 95% La, and the highest one's 70% C and 29% N.", "The structure's symmetry forbids piezoelectricity."]}, "run_times": {"this_property": ["r²SCAN DFPT Γ-point phonons, permittivity and Born charges with their ground state (18 atoms, 48 k-points, further k-points of its own for the field's response): 26 s on 16 vCPUs (AMD EPYC)."]}}